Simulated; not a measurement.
{"material": "amorphous Sc₂Sn₂O₇ on 4H-SiC", "family": "amorphous insulators on GaN and silicon carbide", "design": {"channel": "4H-SiC", "host": "Sc", "guest": "Sn", "share": 0.5, "nitrogen": 0}, "what": "one periodic stack of amorphous Sc₂Sn₂O₇ and 4H-SiC(0001), with two interfaces", "formula": "Sc18Sn18C120H24O75Si120", "method": "Quenched from the melt with the learned potential PET-MAD, and partly relaxed in r²SCAN with the channel's inner planes held. The barriers use this stack's line-up, HSE06 edges for the channel, and dielectric-dependent PBE0 edges for the vibrating glass. The channel is two mirrored halves, whose backs are capped with hydrogen and face each other across a gap.", "check_against_measurements": {"summary": "Barriers for holes were compared with 18 photoemission values from three groups, mostly of simple oxides on GaN. A change of insulator within one group's values was 0.63 eV off, against 1.03 eV for predicting no change, but among the metal oxides alone it was hardly better than predicting no change. Barriers for electrons failed the same check (1.6 eV off, no better than no change), and oxynitrides, the interface's own dipole and the other properties are unchecked.", "properties": {"barrier for holes": {"bar": "missed, with an error in a change of 0.63 eV, where 0.5 was allowed and predicting no change gives 1.03", "least_change_taken_as_resolved": "0.65 eV"}}, "failed": {"barrier for electrons": "an error in a change of 1.63 eV, against a bar of 0.50 and 1.60 for predicting no change"}}, "known_limit": "Against 12 measured cases on GaN and SiC, ten of this method's conduction edges were within about 0.8 eV, as often high as low. MgO's was about 3 eV too low, and that of an oxide of Al and Ti 1.5 eV too high. So a change in the barrier for electrons between insulators was no better than predicting none.", "caveats": ["By our own rule, a cell is partly crystallised if its cations' strongest Bragg peak is over half a perfect crystal's. Glassy ones have 0.15 to 0.4 of it, and some lie between.", "The hybrid's gaps of these glasses can miss those of real films by about 2 eV either way. Silica's is 9.9 eV against a measured 8.9 (Afanas'ev and Stesmans, 2000), and MgO's barriers on GaN are 2.3 eV for holes and 0.1 for electrons, against a measured 1.2 and 2.8 (Supardan and colleagues, 2019)."], "quench_ps": 13.8, "partly_crystallised": false, "strongest_bragg_peak_of_the_cations": 0.278, "barriers_ev": {"electrons": -1.417, "holes": 2.498}, "r2scan_gap_at_one_k_point_ev": 1.471, "largest_force_left_ev_angstrom": 0.076, "structure_from_learned_potential": {"lattice_angstrom": [[9.228, 5.328, 0.0], [-9.228, 5.328, 0.0], [0.0, 0.0, 44.248]], "sites_fractional": [["Si", 0.0011, 0.5043, 0.6198], ["Si", 0.1681, 0.8362, 0.6193], ["Si", 0.0027, 0.0017, 0.6189], ["Si", 0.1669, 0.3367, 0.6206], ["Si", 0.3335, 0.6652, 0.6212], ["Si", 0.336, 0.1676, 0.62], ["Si", 0.4991, 0.5016, 0.6194], ["Si", 0.6692, 0.8395, 0.6198], ["Si", 0.4986, 0.0003, 0.6202], ["Si", 0.6652, 0.3368, 0.619], ["Si", 0.834, 0.6705, 0.6201], ["Si", 0.8345, 0.1727, 0.6182], ["C", 0.1689, 0.6695, 0.6059], ["C", 0.3337, 0.0015, 0.6049], ["C", 0.1689, 0.1696, 0.6061], ["C", 0.3334, 0.5007, 0.6053], ["C", 0.5, 0.8338, 0.6061], ["C", 0.4993, 0.3356, 0.6051], ["C", 0.6667, 0.6698, 0.6058], ["C", 0.8358, 0.0047, 0.6052], ["C", 0.6655, 0.1688, 0.6053], ["C", 0.8332, 0.5034, 0.6053], ["C", 0.0008, 0.8346, 0.605], ["C", 0.0016, 0.3373, 0.6049], ["Si", 0.1673, 0.6672, 0.563], ["Si", 0.3333, 0.0001, 0.5626], ["Si", 0.1672, 0.1674, 0.563], ["Si", 0.3332, 0.5001, 0.5628], ["Si", 0.4996, 0.833, 0.5631], ["Si", 0.4996, 0.3336, 0.5625], ["Si", 0.6665, 0.6671, 0.5628], ["Si", 0.8336, 0.0008, 0.5625], ["Si", 0.6662, 0.1669, 0.5626], ["Si", 0.8333, 0.5007, 0.5627], ["Si", 0.0001, 0.8332, 0.5625], ["Si", 0.0005, 0.3342, 0.5626], ["C", 0.1667, 0.5, 0.5483], ["C", 0.3333, 0.8333, 0.5483], ["C", 0.1667, 1.0, 0.5483], ["C", 0.3333, 0.3333, 0.5483], ["C", 0.5, 0.6667, 0.5483], ["C", 0.5, 0.1667, 0.5483], ["C", 0.6667, 0.5, 0.5483], ["C", 0.8333, 0.8333, 0.5483], ["C", 0.6667, 1.0, 0.5483], ["C", 0.8333, 0.3333, 0.5483], ["C", 0.0, 0.6667, 0.5483], ["C", 0.0, 0.1667, 0.5483], ["Si", 0.1667, 0.5, 0.5055], ["Si", 0.3333, 0.8333, 0.5055], ["Si", 0.1667, 1.0, 0.5055], ["Si", 0.3333, 0.3333, 0.5055], ["Si", 0.5, 0.6667, 0.5055], ["Si", 0.5, 0.1667, 0.5055], ["Si", 0.6667, 0.5, 0.5055], ["Si", 0.8333, 0.8333, 0.5055], ["Si", 0.6667, 1.0, 0.5055], ["Si", 0.8333, 0.3333, 0.5055], ["Si", 0.0, 0.6667, 0.5055], ["Si", 0.0, 0.1667, 0.5055], ["C", 0.1667, 0.6667, 0.4913], ["C", 0.3333, 0.0, 0.4913], ["C", 0.1667, 0.1667, 0.4913], ["C", 0.3333, 0.5, 0.4913], ["C", 0.5, 0.8333, 0.4913], ["C", 0.5, 0.3333, 0.4913], ["C", 0.6667, 0.6667, 0.4913], ["C", 0.8333, 0.0, 0.4913], ["C", 0.6667, 0.1667, 0.4913], ["C", 0.8333, 0.5, 0.4913], ["C", 0.0, 0.8333, 0.4913], ["C", 0.0, 0.3333, 0.4913], ["Si", 0.1667, 0.6667, 0.4486], ["Si", 0.3333, 0.0, 0.4486], ["Si", 0.1667, 0.1667, 0.4486], ["Si", 0.3333, 0.5, 0.4486], ["Si", 0.5, 0.8333, 0.4486], ["Si", 0.5, 0.3333, 0.4486], ["Si", 0.6667, 0.6667, 0.4486], ["Si", 0.8333, 0.0, 0.4486], ["Si", 0.6667, 0.1667, 0.4486], ["Si", 0.8333, 0.5, 0.4486], ["Si", 0.0, 0.8333, 0.4486], ["Si", 0.0, 0.3333, 0.4486], ["C", 1.0, 0.5, 0.4345], ["C", 0.1667, 0.8333, 0.4345], ["C", 0.0, 0.0, 0.4345], ["C", 0.1667, 0.3333, 0.4345], ["C", 0.3333, 0.6667, 0.4345], ["C", 0.3333, 0.1667, 0.4345], ["C", 0.5, 0.5, 0.4345], ["C", 0.6667, 0.8333, 0.4345], ["C", 0.5, 1.0, 0.4345], ["C", 0.6667, 0.3333, 0.4345], ["C", 0.8333, 0.6667, 0.4345], ["C", 0.8333, 0.1667, 0.4345], ["Si", 1.0, 0.5, 0.3917], ["Si", 0.1667, 0.8333, 0.3917], ["Si", 0.0, 0.0, 0.3917], ["Si", 0.1667, 0.3333, 0.3917], ["Si", 0.3333, 0.6667, 0.3917], ["Si", 0.3333, 0.1667, 0.3917], ["Si", 0.5, 0.5, 0.3917], ["Si", 0.6667, 0.8333, 0.3917], ["Si", 0.5, 1.0, 0.3917], ["Si", 0.6667, 0.3333, 0.3917], ["Si", 0.8333, 0.6667, 0.3917], ["Si", 0.8333, 0.1667, 0.3917], ["C", 0.1667, 0.6667, 0.3775], ["C", 0.3333, 0.0, 0.3775], ["C", 0.1667, 0.1667, 0.3775], ["C", 0.3333, 0.5, 0.3775], ["C", 0.5, 0.8333, 0.3775], ["C", 0.5, 0.3333, 0.3775], ["C", 0.6667, 0.6667, 0.3775], ["C", 0.8333, 0.0, 0.3775], ["C", 0.6667, 0.1667, 0.3775], ["C", 0.8333, 0.5, 0.3775], ["C", 0.0, 0.8333, 0.3775], ["C", 0.0, 0.3333, 0.3775], ["H", 0.1667, 0.6667, 0.3533], ["H", 0.3333, 0.0, 0.3533], ["H", 0.1667, 0.1667, 0.3533], ["H", 0.3333, 0.5, 0.3533], ["H", 0.5, 0.8333, 0.3533], ["H", 0.5, 0.3333, 0.3533], ["H", 0.6667, 0.6667, 0.3533], ["H", 0.8333, 0.0, 0.3533], ["H", 0.6667, 0.1667, 0.3533], ["H", 0.8333, 0.5, 0.3533], ["H", 0.0, 0.8333, 0.3533], ["H", 0.0, 0.3333, 0.3533], ["Si", 0.9997, 0.5009, 0.002], ["Si", 0.1663, 0.8343, 0.9995], ["Si", 0.9956, 0.9993, 0.9983], ["Si", 0.1686, 0.3344, 0.0004], ["Si", 0.3341, 0.6688, 0.9978], ["Si", 0.3342, 0.1662, 0.9999], ["Si", 0.4996, 0.4997, 0.9993], ["Si", 0.6616, 0.8355, 0.0006], ["Si", 0.4997, 0.0024, 0.0005], ["Si", 0.668, 0.335, 0.9989], ["Si", 0.8344, 0.6694, 0.9994], ["Si", 0.8343, 0.1654, 0.9994], ["C", 0.1671, 0.6676, 0.0138], ["C", 0.332, 0.0006, 0.0146], ["C", 0.1663, 0.1665, 0.0133], ["C", 0.3337, 0.5015, 0.0137], ["C", 0.4957, 0.8339, 0.0148], ["C", 0.5009, 0.3334, 0.0138], ["C", 0.666, 0.6674, 0.0133], ["C", 0.8319, 0.0007, 0.0146], ["C", 0.6696, 0.1695, 0.0135], ["C", 0.8325, 0.5016, 0.0143], ["C", 0.9998, 0.8348, 0.0136], ["C", 0.0008, 0.3329, 0.014], ["Si", 0.1674, 0.6673, 0.0566], ["Si", 0.3329, 1.0, 0.0569], ["Si", 0.1665, 0.1664, 0.0564], ["Si", 0.3336, 0.5006, 0.0565], ["Si", 0.4988, 0.8332, 0.0568], ["Si", 0.5003, 0.3333, 0.0565], ["Si", 0.6666, 0.6667, 0.0564], ["Si", 0.8331, 0.0002, 0.0568], ["Si", 0.6674, 0.1671, 0.0565], ["Si", 0.8328, 0.5004, 0.0569], ["Si", 0.9999, 0.8337, 0.0564], ["Si", 0.0001, 0.3328, 0.0569], ["C", 0.1667, 0.5, 0.071], ["C", 0.3333, 0.8333, 0.071], ["C", 0.1667, 1.0, 0.071], ["C", 0.3333, 0.3333, 0.071], ["C", 0.5, 0.6667, 0.071], ["C", 0.5, 0.1667, 0.071], ["C", 0.6667, 0.5, 0.071], ["C", 0.8333, 0.8333, 0.071], ["C", 0.6667, 1.0, 0.071], ["C", 0.8333, 0.3333, 0.071], ["C", 0.0, 0.6667, 0.071], ["C", 0.0, 0.1667, 0.071], ["Si", 0.1667, 0.5, 0.1138], ["Si", 0.3333, 0.8333, 0.1138], ["Si", 0.1667, 1.0, 0.1138], ["Si", 0.3333, 0.3333, 0.1138], ["Si", 0.5, 0.6667, 0.1138], ["Si", 0.5, 0.1667, 0.1138], ["Si", 0.6667, 0.5, 0.1138], ["Si", 0.8333, 0.8333, 0.1138], ["Si", 0.6667, 1.0, 0.1138], ["Si", 0.8333, 0.3333, 0.1138], ["Si", 0.0, 0.6667, 0.1138], ["Si", 0.0, 0.1667, 0.1138], ["C", 0.1667, 0.6667, 0.1281], ["C", 0.3333, 0.0, 0.1281], ["C", 0.1667, 0.1667, 0.1281], ["C", 0.3333, 0.5, 0.1281], ["C", 0.5, 0.8333, 0.1281], ["C", 0.5, 0.3333, 0.1281], ["C", 0.6667, 0.6667, 0.1281], ["C", 0.8333, 0.0, 0.1281], ["C", 0.6667, 0.1667, 0.1281], ["C", 0.8333, 0.5, 0.1281], ["C", 0.0, 0.8333, 0.1281], ["C", 0.0, 0.3333, 0.1281], ["Si", 0.1667, 0.6667, 0.1707], ["Si", 0.3333, 0.0, 0.1707], ["Si", 0.1667, 0.1667, 0.1707], ["Si", 0.3333, 0.5, 0.1707], ["Si", 0.5, 0.8333, 0.1707], ["Si", 0.5, 0.3333, 0.1707], ["Si", 0.6667, 0.6667, 0.1707], ["Si", 0.8333, 0.0, 0.1707], ["Si", 0.6667, 0.1667, 0.1707], ["Si", 0.8333, 0.5, 0.1707], ["Si", 0.0, 0.8333, 0.1707], ["Si", 0.0, 0.3333, 0.1707], ["C", 1.0, 0.5, 0.1848], ["C", 0.1667, 0.8333, 0.1848], ["C", 0.0, 0.0, 0.1848], ["C", 0.1667, 0.3333, 0.1848], ["C", 0.3333, 0.6667, 0.1848], ["C", 0.3333, 0.1667, 0.1848], ["C", 0.5, 0.5, 0.1848], ["C", 0.6667, 0.8333, 0.1848], ["C", 0.5, 1.0, 0.1848], ["C", 0.6667, 0.3333, 0.1848], ["C", 0.8333, 0.6667, 0.1848], ["C", 0.8333, 0.1667, 0.1848], ["Si", 1.0, 0.5, 0.2276], ["Si", 0.1667, 0.8333, 0.2276], ["Si", 0.0, 0.0, 0.2276], ["Si", 0.1667, 0.3333, 0.2276], ["Si", 0.3333, 0.6667, 0.2276], ["Si", 0.3333, 0.1667, 0.2276], ["Si", 0.5, 0.5, 0.2276], ["Si", 0.6667, 0.8333, 0.2276], ["Si", 0.5, 1.0, 0.2276], ["Si", 0.6667, 0.3333, 0.2276], ["Si", 0.8333, 0.6667, 0.2276], ["Si", 0.8333, 0.1667, 0.2276], ["C", 0.1667, 0.6667, 0.2419], ["C", 0.3333, 0.0, 0.2419], ["C", 0.1667, 0.1667, 0.2419], ["C", 0.3333, 0.5, 0.2419], ["C", 0.5, 0.8333, 0.2419], ["C", 0.5, 0.3333, 0.2419], ["C", 0.6667, 0.6667, 0.2419], ["C", 0.8333, 0.0, 0.2419], ["C", 0.6667, 0.1667, 0.2419], ["C", 0.8333, 0.5, 0.2419], ["C", 0.0, 0.8333, 0.2419], ["C", 0.0, 0.3333, 0.2419], ["H", 0.1667, 0.6667, 0.266], ["H", 0.3333, 0.0, 0.266], ["H", 0.1667, 0.1667, 0.266], ["H", 0.3333, 0.5, 0.266], ["H", 0.5, 0.8333, 0.266], ["H", 0.5, 0.3333, 0.266], ["H", 0.6667, 0.6667, 0.266], ["H", 0.8333, 0.0, 0.266], ["H", 0.6667, 0.1667, 0.266], ["H", 0.8333, 0.5, 0.266], ["H", 0.0, 0.8333, 0.266], ["H", 0.0, 0.3333, 0.266], ["O", 0.4183, 0.8961, 0.9103], ["Sn", 0.3774, 0.6581, 0.8336], ["O", 0.7354, 0.7312, 0.7568], ["O", 0.1247, 0.276, 0.772], ["Sn", 0.4173, 0.3363, 0.7962], ["O", 0.9371, 0.447, 0.9112], ["O", 0.6749, 0.3438, 0.9616], ["O", 0.8401, 0.8536, 0.7049], ["O", 0.3199, 0.8315, 0.7121], ["O", 0.1056, 0.1265, 0.8544], ["O", 0.4798, 0.7635, 0.8703], ["Sn", 0.5095, 0.6929, 0.755], ["O", 0.8052, 0.2599, 0.7183], ["O", 0.1656, 0.8028, 0.7732], ["Sn", 0.5576, 0.9916, 0.8751], ["Sn", 0.8865, 0.0575, 0.8662], ["O", 0.8355, 0.6843, 0.6571], ["O", 0.9127, 0.509, 0.8374], ["O", 0.5006, 0.5009, 0.6571], ["Sc", 0.0052, 0.8221, 0.6868], ["O", 0.1637, 0.3406, 0.6573], ["O", 0.9776, 0.1343, 0.7217], ["O", 0.6523, 0.9207, 0.7482], ["Sc", 0.344, 0.3408, 0.9368], ["O", 0.3141, 0.3353, 0.7081], ["O", 0.3533, 0.1673, 0.6568], ["Sc", 0.4954, 0.3342, 0.6873], ["Sc", 0.9293, 0.3798, 0.8677], ["O", 0.9772, 0.6633, 0.7222], ["O", 0.6404, 0.7434, 0.9148], ["Sn", 0.7849, 0.5775, 0.745], ["O", 0.512, 0.0386, 0.7814], ["Sc", 0.8665, 0.0325, 0.6794], ["Sn", 0.179, 0.6843, 0.739], ["O", 0.5492, 0.7628, 0.8037], ["Sc", 0.8055, 0.9508, 0.9357], ["O", 0.1716, 0.8375, 0.9627], ["O", 0.6952, 0.3752, 0.7595], ["O", 0.6866, 0.8538, 0.6569], ["Sc", 0.7873, 0.3786, 0.7992], ["O", 0.337, 0.668, 0.9613], ["Sn", 0.3438, 0.9912, 0.6851], ["O", 0.9879, 0.4883, 0.9647], ["Sn", 0.0045, 0.3356, 0.938], ["O", 0.4984, 0.1658, 0.7083], ["O", 0.0583, 0.9927, 0.763], ["Sn", 0.2686, 0.0783, 0.8627], ["O", 0.7441, 0.0484, 0.8993], ["O", 0.8414, 0.954, 0.7938], ["O", 0.5895, 0.3398, 0.8178], ["Sc", 0.4411, 0.7026, 0.9215], ["O", 0.6945, 0.0242, 0.8411], ["O", 0.4866, 0.4843, 0.9624], ["O", 0.638, 0.5847, 0.8482], ["Sn", 0.3339, 0.9854, 0.9386], ["Sc", 0.0475, 0.0098, 0.81], ["Sc", 0.9756, 0.3115, 0.7456], ["O", 0.2689, 0.7548, 0.8216], ["O", 0.0331, 0.2676, 0.8971], ["Sc", 0.6161, 0.1705, 0.7445], ["O", 0.4998, 0.0183, 0.9643], ["O", 0.4012, 0.2989, 0.8742], ["O", 0.3731, 0.2124, 0.7598], ["Sn", 0.2831, 0.4949, 0.6884], ["O", 0.0001, 0.9962, 0.656], ["O", 0.9778, 0.9975, 0.9623], ["Sc", 0.6555, 0.6775, 0.6833], ["O", 0.9595, 0.2453, 0.8383], ["Sn", 0.1944, 0.1635, 0.7361], ["O", 0.6659, 0.5146, 0.7072], ["Sc", 0.8312, 0.3489, 0.6784], ["O", 0.1033, 0.8723, 0.8278], ["O", 0.4915, 0.9951, 0.6566], ["O", 0.6623, 0.3401, 0.6563], ["Sn", 0.8585, 0.9455, 0.7477], ["Sc", 0.6749, 0.0041, 0.7963], ["O", 0.9932, 0.5006, 0.6562], ["O", 0.1747, 0.0031, 0.7065], ["O", 0.1252, 0.4864, 0.7171], ["Sc", 0.2265, 0.3598, 0.8708], ["O", 0.3291, 0.4784, 0.9074], ["Sc", 0.3279, 0.9599, 0.8024], ["O", 0.6494, 0.8448, 0.9648], ["O", 0.2521, 0.0554, 0.9071], ["O", 0.9105, 0.9234, 0.8983], ["O", 0.8346, 0.1795, 0.6558], ["O", 0.3318, 0.6526, 0.6577], ["Sn", 0.0549, 0.6746, 0.8093], ["O", 0.8522, 0.6209, 0.7909], ["O", 0.8347, 0.8569, 0.8433], ["O", 0.0196, 0.4841, 0.783], ["Sn", 0.614, 0.3907, 0.8626], ["O", 0.8481, 0.1679, 0.9613], ["O", 0.534, 0.5318, 0.7783], ["Sn", 0.8233, 0.5074, 0.9377], ["O", 0.3358, 0.1654, 0.9622], ["O", 0.3093, 0.6374, 0.7649], ["Sc", 0.7178, 0.7129, 0.8074], ["O", 0.1693, 0.335, 0.9618], ["O", 0.1668, 0.847, 0.6566], ["Sc", 0.1076, 0.3785, 0.8077], ["O", 0.7401, 0.5403, 0.8985], ["O", 0.4796, 0.6389, 0.7103], ["O", 0.2842, 0.1334, 0.8154], ["O", 0.8034, 0.2106, 0.7784], ["O", 0.6993, 0.2669, 0.8718], ["O", 0.1732, 0.5028, 0.8519], ["Sn", 0.7533, 0.7298, 0.8818], ["O", 0.3226, 0.4327, 0.8232], ["O", 0.4156, 0.0235, 0.8497], ["O", 0.8394, 0.6678, 0.962]]}, "structure_after_r2scan": {"lattice_angstrom": [[9.228, 5.328, 0.0], [-9.228, 5.328, 0.0], [0.0, 0.0, 44.248]], "sites_fractional": [["Si", 0.0003, 0.5012, 0.6196], ["Si", 0.1683, 0.834, 0.619], ["Si", 0.0028, 0.9999, 0.6188], ["Si", 0.1666, 0.3342, 0.6203], ["Si", 0.3333, 0.663, 0.6211], ["Si", 0.3358, 0.1653, 0.6199], ["Si", 0.4984, 0.4988, 0.6192], ["Si", 0.6687, 0.8372, 0.6196], ["Si", 0.4989, 0.9982, 0.6199], ["Si", 0.6654, 0.3345, 0.6187], ["Si", 0.8343, 0.6682, 0.6197], ["Si", 0.8343, 0.17, 0.6179], ["C", 0.1685, 0.6672, 0.6061], ["C", 0.3337, 0.9996, 0.6049], ["C", 0.1689, 0.1675, 0.6062], ["C", 0.3332, 0.4988, 0.6053], ["C", 0.4999, 0.8319, 0.6061], ["C", 0.4994, 0.3336, 0.6052], ["C", 0.6664, 0.6676, 0.606], ["C", 0.8357, 0.0023, 0.6052], ["C", 0.6656, 0.1668, 0.6053], ["C", 0.8332, 0.5014, 0.6053], ["C", 0.001, 0.8329, 0.6051], ["C", 0.0014, 0.335, 0.6049], ["Si", 0.1672, 0.6667, 0.563], ["Si", 0.3333, 0.9998, 0.5625], ["Si", 0.1673, 0.167, 0.5629], ["Si", 0.3331, 0.4997, 0.5627], ["Si", 0.4996, 0.8326, 0.563], ["Si", 0.4996, 0.3333, 0.5625], ["Si", 0.6663, 0.6666, 0.5628], ["Si", 0.8337, 0.0004, 0.5624], ["Si", 0.6662, 0.1666, 0.5625], ["Si", 0.8333, 0.5003, 0.5626], ["Si", 0.0002, 0.833, 0.5624], ["Si", 0.0005, 0.3338, 0.5625], ["C", 0.1667, 0.5, 0.5483], ["C", 0.3333, 0.8333, 0.5483], ["C", 0.1667, 1.0, 0.5483], ["C", 0.3333, 0.3333, 0.5483], ["C", 0.5, 0.6667, 0.5483], ["C", 0.5, 0.1667, 0.5483], ["C", 0.6667, 0.5, 0.5483], ["C", 0.8333, 0.8333, 0.5483], ["C", 0.6667, 1.0, 0.5483], ["C", 0.8333, 0.3333, 0.5483], ["C", 0.0, 0.6667, 0.5483], ["C", 0.0, 0.1667, 0.5483], ["Si", 0.1667, 0.5, 0.5055], ["Si", 0.3333, 0.8333, 0.5055], ["Si", 0.1667, 1.0, 0.5055], ["Si", 0.3333, 0.3333, 0.5055], ["Si", 0.5, 0.6667, 0.5055], ["Si", 0.5, 0.1667, 0.5055], ["Si", 0.6667, 0.5, 0.5055], ["Si", 0.8333, 0.8333, 0.5055], ["Si", 0.6667, 1.0, 0.5055], ["Si", 0.8333, 0.3333, 0.5055], ["Si", 0.0, 0.6667, 0.5055], ["Si", 0.0, 0.1667, 0.5055], ["C", 0.1667, 0.6667, 0.4913], ["C", 0.3333, 0.0, 0.4913], ["C", 0.1667, 0.1667, 0.4913], ["C", 0.3333, 0.5, 0.4913], ["C", 0.5, 0.8333, 0.4913], ["C", 0.5, 0.3333, 0.4913], ["C", 0.6667, 0.6667, 0.4913], ["C", 0.8333, 0.0, 0.4913], ["C", 0.6667, 0.1667, 0.4913], ["C", 0.8333, 0.5, 0.4913], ["C", 0.0, 0.8333, 0.4913], ["C", 0.0, 0.3333, 0.4913], ["Si", 0.1667, 0.6667, 0.4486], ["Si", 0.3333, 0.0, 0.4486], ["Si", 0.1667, 0.1667, 0.4486], ["Si", 0.3333, 0.5, 0.4486], ["Si", 0.5, 0.8333, 0.4486], ["Si", 0.5, 0.3333, 0.4486], ["Si", 0.6667, 0.6667, 0.4486], ["Si", 0.8333, 0.0, 0.4486], ["Si", 0.6667, 0.1667, 0.4486], ["Si", 0.8333, 0.5, 0.4486], ["Si", 0.0, 0.8333, 0.4486], ["Si", 0.0, 0.3333, 0.4486], ["C", 1.0, 0.5, 0.4345], ["C", 0.1667, 0.8333, 0.4345], ["C", 0.0, 0.0, 0.4345], ["C", 0.1667, 0.3333, 0.4345], ["C", 0.3333, 0.6667, 0.4345], ["C", 0.3333, 0.1667, 0.4345], ["C", 0.5, 0.5, 0.4345], ["C", 0.6667, 0.8333, 0.4345], ["C", 0.5, 1.0, 0.4345], ["C", 0.6667, 0.3333, 0.4345], ["C", 0.8333, 0.6667, 0.4345], ["C", 0.8333, 0.1667, 0.4345], ["Si", 1.0, 0.5, 0.3917], ["Si", 0.1667, 0.8333, 0.3917], ["Si", 0.0, 0.0, 0.3917], ["Si", 0.1667, 0.3333, 0.3917], ["Si", 0.3333, 0.6667, 0.3917], ["Si", 0.3333, 0.1667, 0.3917], ["Si", 0.5, 0.5, 0.3917], ["Si", 0.6667, 0.8333, 0.3917], ["Si", 0.5, 1.0, 0.3917], ["Si", 0.6667, 0.3333, 0.3917], ["Si", 0.8333, 0.6667, 0.3917], ["Si", 0.8333, 0.1667, 0.3917], ["C", 0.1667, 0.6667, 0.3775], ["C", 0.3333, 0.0, 0.3775], ["C", 0.1667, 0.1667, 0.3775], ["C", 0.3333, 0.5, 0.3775], ["C", 0.5, 0.8333, 0.3775], ["C", 0.5, 0.3333, 0.3775], ["C", 0.6667, 0.6667, 0.3775], ["C", 0.8333, 0.0, 0.3775], ["C", 0.6667, 0.1667, 0.3775], ["C", 0.8333, 0.5, 0.3775], ["C", 0.0, 0.8333, 0.3775], ["C", 0.0, 0.3333, 0.3775], ["H", 0.1667, 0.6667, 0.3533], ["H", 0.3333, 0.0, 0.3533], ["H", 0.1667, 0.1667, 0.3533], ["H", 0.3333, 0.5, 0.3533], ["H", 0.5, 0.8333, 0.3533], ["H", 0.5, 0.3333, 0.3533], ["H", 0.6667, 0.6667, 0.3533], ["H", 0.8333, 0.0, 0.3533], ["H", 0.6667, 0.1667, 0.3533], ["H", 0.8333, 0.5, 0.3533], ["H", 0.0, 0.8333, 0.3533], ["H", 0.0, 0.3333, 0.3533], ["Si", 0.9997, 0.4992, 0.0022], ["Si", 0.1658, 0.8322, 0.9996], ["Si", 0.9949, 0.997, 0.9985], ["Si", 0.1678, 0.3325, 0.001], ["Si", 0.332, 0.666, 0.9989], ["Si", 0.3331, 0.1633, 0.0], ["Si", 0.4988, 0.4988, 0.9997], ["Si", 0.6597, 0.8323, 0.0003], ["Si", 0.4998, 0.0011, 0.0006], ["Si", 0.6671, 0.3336, 0.9989], ["Si", 0.8345, 0.6676, 0.9994], ["Si", 0.8336, 0.1641, 0.9995], ["C", 0.1659, 0.6659, 0.014], ["C", 0.3319, 0.9986, 0.0145], ["C", 0.1655, 0.1645, 0.0132], ["C", 0.333, 0.4996, 0.0141], ["C", 0.4957, 0.8325, 0.0147], ["C", 0.5, 0.332, 0.0135], ["C", 0.666, 0.6661, 0.0131], ["C", 0.8302, 0.9982, 0.0142], ["C", 0.6691, 0.1682, 0.0133], ["C", 0.8323, 0.4998, 0.0142], ["C", 0.9997, 0.8333, 0.0135], ["C", 0.0003, 0.3313, 0.0141], ["Si", 0.1669, 0.667, 0.0568], ["Si", 0.3327, 0.9995, 0.0569], ["Si", 0.1664, 0.1659, 0.0565], ["Si", 0.3334, 0.5001, 0.0568], ["Si", 0.4989, 0.833, 0.0569], ["Si", 0.5001, 0.333, 0.0565], ["Si", 0.6666, 0.6665, 0.0564], ["Si", 0.8325, 0.9997, 0.0567], ["Si", 0.6673, 0.1669, 0.0565], ["Si", 0.8328, 0.5001, 0.0569], ["Si", 0.9999, 0.8334, 0.0564], ["Si", 1.0, 0.3325, 0.0571], ["C", 0.1667, 0.5, 0.071], ["C", 0.3333, 0.8333, 0.071], ["C", 0.1667, 1.0, 0.071], ["C", 0.3333, 0.3333, 0.071], ["C", 0.5, 0.6667, 0.071], ["C", 0.5, 0.1667, 0.071], ["C", 0.6667, 0.5, 0.071], ["C", 0.8333, 0.8333, 0.071], ["C", 0.6667, 1.0, 0.071], ["C", 0.8333, 0.3333, 0.071], ["C", 0.0, 0.6667, 0.071], ["C", 0.0, 0.1667, 0.071], ["Si", 0.1667, 0.5, 0.1138], ["Si", 0.3333, 0.8333, 0.1138], ["Si", 0.1667, 1.0, 0.1138], ["Si", 0.3333, 0.3333, 0.1138], ["Si", 0.5, 0.6667, 0.1138], ["Si", 0.5, 0.1667, 0.1138], ["Si", 0.6667, 0.5, 0.1138], ["Si", 0.8333, 0.8333, 0.1138], ["Si", 0.6667, 1.0, 0.1138], ["Si", 0.8333, 0.3333, 0.1138], ["Si", 0.0, 0.6667, 0.1138], ["Si", 0.0, 0.1667, 0.1138], ["C", 0.1667, 0.6667, 0.1281], ["C", 0.3333, 0.0, 0.1281], ["C", 0.1667, 0.1667, 0.1281], ["C", 0.3333, 0.5, 0.1281], ["C", 0.5, 0.8333, 0.1281], ["C", 0.5, 0.3333, 0.1281], ["C", 0.6667, 0.6667, 0.1281], ["C", 0.8333, 0.0, 0.1281], ["C", 0.6667, 0.1667, 0.1281], ["C", 0.8333, 0.5, 0.1281], ["C", 0.0, 0.8333, 0.1281], ["C", 0.0, 0.3333, 0.1281], ["Si", 0.1667, 0.6667, 0.1707], ["Si", 0.3333, 0.0, 0.1707], ["Si", 0.1667, 0.1667, 0.1707], ["Si", 0.3333, 0.5, 0.1707], ["Si", 0.5, 0.8333, 0.1707], ["Si", 0.5, 0.3333, 0.1707], ["Si", 0.6667, 0.6667, 0.1707], ["Si", 0.8333, 0.0, 0.1707], ["Si", 0.6667, 0.1667, 0.1707], ["Si", 0.8333, 0.5, 0.1707], ["Si", 0.0, 0.8333, 0.1707], ["Si", 0.0, 0.3333, 0.1707], ["C", 1.0, 0.5, 0.1848], ["C", 0.1667, 0.8333, 0.1848], ["C", 0.0, 0.0, 0.1848], ["C", 0.1667, 0.3333, 0.1848], ["C", 0.3333, 0.6667, 0.1848], ["C", 0.3333, 0.1667, 0.1848], ["C", 0.5, 0.5, 0.1848], ["C", 0.6667, 0.8333, 0.1848], ["C", 0.5, 1.0, 0.1848], ["C", 0.6667, 0.3333, 0.1848], ["C", 0.8333, 0.6667, 0.1848], ["C", 0.8333, 0.1667, 0.1848], ["Si", 1.0, 0.5, 0.2276], ["Si", 0.1667, 0.8333, 0.2276], ["Si", 0.0, 0.0, 0.2276], ["Si", 0.1667, 0.3333, 0.2276], ["Si", 0.3333, 0.6667, 0.2276], ["Si", 0.3333, 0.1667, 0.2276], ["Si", 0.5, 0.5, 0.2276], ["Si", 0.6667, 0.8333, 0.2276], ["Si", 0.5, 1.0, 0.2276], ["Si", 0.6667, 0.3333, 0.2276], ["Si", 0.8333, 0.6667, 0.2276], ["Si", 0.8333, 0.1667, 0.2276], ["C", 0.1667, 0.6667, 0.2419], ["C", 0.3333, 0.0, 0.2419], ["C", 0.1667, 0.1667, 0.2419], ["C", 0.3333, 0.5, 0.2419], ["C", 0.5, 0.8333, 0.2419], ["C", 0.5, 0.3333, 0.2419], ["C", 0.6667, 0.6667, 0.2419], ["C", 0.8333, 0.0, 0.2419], ["C", 0.6667, 0.1667, 0.2419], ["C", 0.8333, 0.5, 0.2419], ["C", 0.0, 0.8333, 0.2419], ["C", 0.0, 0.3333, 0.2419], ["H", 0.1667, 0.6667, 0.266], ["H", 0.3333, 0.0, 0.266], ["H", 0.1667, 0.1667, 0.266], ["H", 0.3333, 0.5, 0.266], ["H", 0.5, 0.8333, 0.266], ["H", 0.5, 0.3333, 0.266], ["H", 0.6667, 0.6667, 0.266], ["H", 0.8333, 0.0, 0.266], ["H", 0.6667, 0.1667, 0.266], ["H", 0.8333, 0.5, 0.266], ["H", 0.0, 0.8333, 0.266], ["H", 0.0, 0.3333, 0.266], ["O", 0.4183, 0.8756, 0.9113], ["Sn", 0.3797, 0.6462, 0.8318], ["O", 0.7397, 0.7236, 0.7563], ["O", 0.1293, 0.2696, 0.7717], ["Sn", 0.4208, 0.3288, 0.7954], ["O", 0.9372, 0.4397, 0.9113], ["O", 0.6735, 0.3431, 0.9613], ["O", 0.8416, 0.8481, 0.7048], ["O", 0.3283, 0.8334, 0.7123], ["O", 0.1147, 0.1222, 0.8551], ["O", 0.4819, 0.7442, 0.8688], ["Sn", 0.515, 0.6859, 0.7542], ["O", 0.8084, 0.244, 0.7176], ["O", 0.1714, 0.7947, 0.7721], ["Sn", 0.552, 0.9617, 0.875], ["Sn", 0.8916, 0.055, 0.8667], ["O", 0.8362, 0.6808, 0.6569], ["O", 0.9219, 0.5038, 0.8359], ["O", 0.4984, 0.4961, 0.6573], ["Sc", 0.0062, 0.818, 0.6859], ["O", 0.1643, 0.3359, 0.6572], ["O", 0.9823, 0.1265, 0.7219], ["O", 0.658, 0.9153, 0.7482], ["Sc", 0.3437, 0.3339, 0.9386], ["O", 0.3161, 0.3302, 0.7082], ["O", 0.3536, 0.1637, 0.6569], ["Sc", 0.4966, 0.3283, 0.6866], ["Sc", 0.9345, 0.3765, 0.8676], ["O", 0.9805, 0.6569, 0.7219], ["O", 0.6485, 0.7404, 0.9141], ["Sn", 0.7874, 0.5687, 0.7444], ["O", 0.5175, 0.0316, 0.7816], ["Sc", 0.8643, 0.0276, 0.6792], ["Sn", 0.185, 0.6794, 0.7375], ["O", 0.5533, 0.7536, 0.8028], ["Sc", 0.8059, 0.9467, 0.9362], ["O", 0.1708, 0.8328, 0.9625], ["O", 0.7033, 0.3653, 0.7583], ["O", 0.6872, 0.8497, 0.657], ["Sc", 0.7901, 0.3693, 0.7986], ["O", 0.3303, 0.661, 0.9624], ["Sn", 0.3462, 0.9878, 0.6844], ["O", 0.9896, 0.4852, 0.9646], ["Sn", 0.0062, 0.3318, 0.9383], ["O", 0.5026, 0.1614, 0.7081], ["O", 0.0628, 0.9876, 0.7635], ["Sn", 0.2823, 0.0788, 0.8624], ["O", 0.7431, 0.0418, 0.8989], ["O", 0.8443, 0.9428, 0.7937], ["O", 0.5942, 0.3378, 0.8171], ["Sc", 0.4486, 0.6885, 0.926], ["O", 0.6951, 0.0091, 0.8413], ["O", 0.4843, 0.4879, 0.9625], ["O", 0.6514, 0.5857, 0.8477], ["Sn", 0.3362, 0.9743, 0.9387], ["Sc", 0.0506, 0.0003, 0.8109], ["Sc", 0.9805, 0.3056, 0.7449], ["O", 0.2729, 0.7453, 0.8207], ["O", 0.0363, 0.2632, 0.8975], ["Sc", 0.6205, 0.1568, 0.7433], ["O", 0.5031, 0.0174, 0.9641], ["O", 0.4126, 0.2969, 0.8734], ["O", 0.374, 0.2038, 0.7596], ["Sn", 0.2876, 0.4894, 0.6873], ["O", 0.999, 0.9928, 0.6562], ["O", 0.9764, 0.993, 0.9623], ["Sc", 0.6585, 0.6727, 0.6823], ["O", 0.9598, 0.2347, 0.8385], ["Sn", 0.1965, 0.1568, 0.7358], ["O", 0.6694, 0.5091, 0.7068], ["Sc", 0.83, 0.3424, 0.6782], ["O", 0.1073, 0.8618, 0.8266], ["O", 0.4935, 0.9929, 0.6564], ["O", 0.6633, 0.3369, 0.6561], ["Sn", 0.8635, 0.9377, 0.7475], ["Sc", 0.68, 0.9966, 0.7963], ["O", 0.9901, 0.4943, 0.6562], ["O", 0.1774, 0.9977, 0.7065], ["O", 0.1296, 0.4813, 0.7164], ["Sc", 0.2333, 0.3553, 0.8715], ["O", 0.3318, 0.4697, 0.9083], ["Sc", 0.331, 0.9515, 0.8016], ["O", 0.6429, 0.835, 0.964], ["O", 0.2634, 0.048, 0.9063], ["O", 0.916, 0.9245, 0.8986], ["O", 0.8347, 0.1749, 0.6557], ["O", 0.3326, 0.6493, 0.6578], ["Sn", 0.0594, 0.6664, 0.8078], ["O", 0.8551, 0.6116, 0.79], ["O", 0.8471, 0.855, 0.8432], ["O", 0.0236, 0.4746, 0.7823], ["Sn", 0.6248, 0.3929, 0.8618], ["O", 0.848, 0.1652, 0.9611], ["O", 0.5375, 0.5234, 0.7771], ["Sn", 0.8281, 0.5051, 0.9383], ["O", 0.3352, 0.1599, 0.9623], ["O", 0.3158, 0.634, 0.7637], ["Sc", 0.7244, 0.708, 0.8067], ["O", 0.1687, 0.331, 0.9622], ["O", 0.1681, 0.8435, 0.6567], ["Sc", 0.1075, 0.3672, 0.8076], ["O", 0.7529, 0.5419, 0.8983], ["O", 0.4828, 0.6329, 0.7098], ["O", 0.2909, 0.1253, 0.8156], ["O", 0.8102, 0.2024, 0.7785], ["O", 0.7134, 0.274, 0.8687], ["O", 0.1778, 0.492, 0.8511], ["Sn", 0.7642, 0.7293, 0.8816], ["O", 0.3265, 0.4234, 0.8224], ["O", 0.4205, 0.0116, 0.8502], ["O", 0.841, 0.6655, 0.962]]}, "definitions": "The barrier for holes is the channel's valence edge less the insulator's, and that for electrons is the insulator's conduction edge less the channel's. By our own rule, the glass's valence edge passes over one filled level for every 20 anions, which in oxides usually puts it 0.2 to 0.7 eV under the highest, and with nitrogen can put it further. Its conduction edge passes over up to as many empty levels that are spread over fewer than ten atoms.", "run_times": ["r²SCAN and HSE06 on the channel's crystal (8 atoms): 8 s on 16 vCPUs (Intel Xeon).", "melt, quench and vibrations of the glass with PET-MAD, 6 runs (110 atoms): 2,367 to 4,949 s each on 4 vCPUs (AMD EPYC).", "r²SCAN relaxation of the glass in the DFT code, 6 runs (110 atoms): 185 to 1,303 s each on 16 vCPUs (AMD EPYC, Intel Xeon).", "levels of the glass in the DFT code, once with HSE06 and twice with dielectric-dependent PBE0, 6 runs (110 atoms): 324 to 819 s each on 16 vCPUs (AMD EPYC, Intel Xeon).", "melt and quench of the insulator on the channel with PET-MAD, 10 runs (279 atoms): 785 to 2,337 s each on 16 vCPUs (AMD EPYC, Intel Xeon).", "r²SCAN relaxation of the stack in the DFT code, 10 runs (375 atoms): 186 to 452 s each on 16 vCPUs (AMD EPYC, Intel Xeon)."]}